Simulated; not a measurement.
{"material": "amorphous SiO₂/largely crystalline HfO₂ with an oxide layer of Mo", "family": "dipole layers between amorphous silica and largely crystalline hafnia", "design": {"dopant": "Mo", "codopant": null, "share": 50}, "added_cations_1e14_per_cm2": {"Mo": 7.26}, "method": "Learned potentials made this structure. NEP89 quenched the two films, and PET-MAD relaxed them, and then, with every mass set to 25 u, melted the middle of the stack at 5000 K, held it at 3200 K for 4.5 ps, cooled it to 1400 K in 9 ps and then to 100 K, and relaxed it. r²SCAN at 500 eV (PAW, Γ point, dipole correction) then relaxed it for up to 12 steps, towards 0.12 eV/Å. Atoms tagged 0 stayed where the potentials put them, and those tagged 2 moved as one body. The undoped stacks' and crystalline oxides' values were calculated beforehand in the DFT code, with the same PAW files. A threshold shift is the vacuum step of a blank, which is the same stack with a layer of HfO₂, less this stack's.", "check_against_measurements": "This method missed its check: for six elements, differences between mean shifts were 0.32 V off, where 0.25 was allowed and predicting no change gives 0.44. That supports a large change's direction, and not its size. The other quantities are unchecked. No measured shift was compared for Mo.", "limits": "There is no silicon channel, gate metal or fixed charge, and the layer was put at the interface by hand. The potentials have no explicit long-range electrostatics. PET-MAD's energies favour large dipoles more than r²SCAN's do, so it probably exaggerates differences between layers. The slab's free faces can set its gap. The melt's height is fixed by an assumed volume for each oxide, which the added thickness mostly repeats.", "note": "This is one small glass. Its step scatters from glass to glass by 0.6 to 1.2 V, depending on the layer, so only the mean of many is a prediction. A state's shares are as the DFT code divides it among the atoms, and another division would give other shares.", "zero_of_the_shifts": "The blank only adds HfO₂ to HfO₂, which should shift nothing, yet its vacuum step lies 0.26 ± 0.05 V from that of the stack with no layer, for an unknown cause. So the zero of these shifts is unsure by about that much, and those from the blank were mostly more negative than the measured ones. This layer's mean shift is negative from the blank and positive from the stack with no layer, so the calculation doesn't show which way it moves a threshold.", "threshold_shift_of_all_cells_V": {"mean": -0.252, "standard_error": 0.083, "cells": 124, "mean_from_the_stack_with_no_layer": 0.008}, "r2SCAN": {"vacuum_step_hafnia_less_silica_eV": 0.507, "slab_gap_eV": 0.936, "highest_filled_state_shares": {"O": 0.95, "Si": 0.0, "Hf": 0.05, "Mo": 0.0}, "lowest_empty_state_shares": {"O": 0.37, "Si": 0.02, "Hf": 0.0, "Mo": 0.61}, "threshold_shift_V": -0.961, "largest_force_left_eV_per_angstrom": 0.58, "dopants": {"Mo": {"effective_coordination_number": 4.28, "oxygen_bond_angstrom": 1.815, "share_of_its_oxygens_on_Si": 0.19, "share_of_its_oxygens_on_Hf": 0.41}}, "Si_O_Si_bridges": 45, "oxygens_on_one_Si": 6, "O_O_bonds": 0}, "structure_from_the_learned_potentials": {"cell_angstrom": [10.5, 10.5, 31.0], "elements": "O O Si Si Si O O O Si O O Si O O Si O Si O Si Si O O O O O Si O Si O O O O Si O Si Si O O Si O O O O Si O O O O O O Si O O Si O O O O O O Si O Si O Si Si O O O Si Si O O O O O O O Hf O O Hf O Hf O Hf Hf O Hf O Hf Hf O O Hf O O O Hf O O O O O O Hf O O Hf O O Hf O O Hf O Hf O Hf O Hf Hf Hf O Hf O Hf O O O Hf O O O O O O O O O Hf O O Hf O O Mo O O O O O Mo Mo O O O O O O Mo Mo O O Mo O O Mo Mo O O O O O O O", "tags": "11100011100110011011101000011110000000100010011110101111001111101011100022111121112122111221121122212221122111211111211112212211121212112211111211111111111111111111111111111111", "positions_angstrom": [[4.989, 10.356, 11.051], [9.915, 0.471, 10.737], [0.779, 6.456, 11.242], [5.177, 0.056, 6.92], [10.236, 8.836, 7.306], [8.065, 0.122, 8.619], [2.755, 3.841, 12.472], [3.05, 9.641, 12.794], [7.58, 2.914, 10.729], [1.141, 4.42, 7.7], [4.697, 5.555, 5.74], [1.17, 3.791, 12.787], [5.209, 3.337, 16.584], [2.021, 5.082, 5.335], [1.091, 3.98, 6.133], [1.752, 7.438, 12.067], [4.642, 9.637, 12.426], [6.965, 6.523, 6.883], [9.077, 10.004, 9.738], [5.624, 4.808, 9.715], [1.433, 6.249, 9.752], [5.476, 10.496, 8.483], [8.052, 6.833, 9.263], [4.266, 1.364, 6.521], [8.49, 2.088, 6.89], [3.159, 6.142, 5.865], [2.283, 10.496, 5.55], [5.26, 0.857, 9.838], [8.617, 7.764, 15.304], [1.227, 2.356, 10.014], [5.292, 6.331, 10.199], [9.384, 10.019, 6.51], [2.674, 8.983, 6.063], [4.204, 9.258, 6.641], [2.622, 1.268, 6.533], [8.585, 3.684, 6.547], [8.774, 4.814, 7.727], [2.877, 6.382, 7.452], [2.573, 2.373, 9.141], [6.706, 0.15, 6.314], [2.934, 7.616, 5.181], [1.292, 8.655, 6.895], [0.778, 9.026, 14.002], [8.154, 0.487, 7.041], [1.854, 2.555, 5.955], [8.18, 9.033, 10.671], [2.949, 4.022, 9.002], [9.604, 3.109, 19.945], [4.77, 3.904, 10.782], [9.471, 7.399, 7.113], [4.314, 4.138, 12.301], [7.084, 4.106, 5.956], [7.256, 6.83, 11.82], [10.41, 2.001, 10.849], [6.574, 1.767, 10.186], [5.001, 8.084, 12.246], [10.009, 3.853, 5.7], [5.543, 4.683, 8.103], [2.894, 7.536, 14.426], [9.825, 7.099, 11.164], [8.315, 7.419, 10.742], [4.943, 5.583, 12.712], [2.123, 8.407, 13.309], [2.164, 1.002, 8.093], [5.636, 6.723, 11.756], [2.068, 5.464, 8.516], [0.355, 2.452, 12.349], [3.932, 1.762, 9.741], [9.128, 2.821, 10.295], [8.352, 6.4, 7.746], [6.032, 5.204, 6.63], [10.206, 9.215, 8.887], [9.373, 3.26, 24.174], [1.868, 10.12, 23.555], [5.325, 1.194, 19.308], [4.37, 3.619, 21.16], [7.076, 4.866, 18.633], [1.998, 6.897, 19.891], [3.31, 8.52, 24.004], [10.011, 4.918, 22.143], [7.536, 4.549, 22.311], [0.698, 6.147, 18.28], [9.952, 8.604, 25.819], [5.789, 3.489, 22.594], [1.898, 1.525, 25.48], [3.079, 1.484, 23.817], [6.225, 2.98, 18.648], [4.992, 5.648, 22.875], [6.276, 6.748, 18.669], [4.127, 3.302, 23.97], [8.685, 1.341, 23.969], [9.598, 10.056, 21.517], [0.127, 0.559, 19.836], [6.809, 4.676, 24.714], [5.942, 10.374, 22.906], [7.324, 6.663, 20.492], [9.764, 6.954, 23.933], [7.211, 7.667, 25.745], [5.935, 6.54, 24.794], [2.941, 7.771, 17.198], [9.878, 10.095, 23.679], [1.503, 3.476, 23.68], [1.979, 8.572, 25.634], [6.869, 1.846, 23.155], [2.98, 10.34, 19.933], [0.625, 6.846, 25.394], [1.722, 6.736, 23.695], [7.867, 9.322, 22.181], [5.861, 7.217, 21.851], [2.221, 5.097, 21.882], [1.891, 4.951, 25.703], [3.49, 1.726, 20.459], [6.872, 3.193, 20.491], [2.149, 1.693, 22.02], [8.258, 4.786, 20.492], [0.964, 3.916, 14.383], [8.718, 5.164, 23.935], [10.137, 5.844, 19.9], [0.706, 3.091, 21.748], [5.105, 8.536, 15.486], [0.732, 6.583, 21.669], [3.022, 5.097, 23.995], [0.51, 3.308, 25.374], [9.087, 6.184, 17.438], [8.381, 8.463, 24.34], [9.894, 1.343, 25.662], [3.507, 8.494, 20.07], [9.082, 3.031, 15.372], [7.837, 1.878, 18.104], [7.378, 10.257, 24.338], [3.229, 4.913, 20.124], [9.914, 5.134, 25.715], [0.134, 8.416, 21.401], [5.395, 8.312, 23.557], [7.386, 6.883, 23.279], [2.548, 5.177, 18.122], [3.94, 6.687, 25.055], [4.306, 10.444, 24.242], [4.661, 1.291, 22.084], [3.405, 8.03, 21.995], [6.414, 10.048, 19.14], [1.911, 3.206, 20.087], [9.778, 1.599, 22.182], [0.686, 10.193, 25.268], [6.646, 1.576, 15.13], [0.327, 4.498, 16.96], [9.48, 1.598, 18.963], [5.014, 3.037, 13.304], [7.122, 4.35, 10.162], [5.516, 10.326, 13.592], [4.752, 6.418, 20.098], [8.892, 0.153, 13.833], [0.192, 3.106, 15.89], [6.707, 2.948, 14.009], [5.26, 6.314, 16.948], [5.097, 8.526, 18.697], [5.575, 9.241, 21.004], [7.599, 2.836, 12.386], [3.976, 0.537, 15.902], [6.372, 10.337, 17.04], [3.585, 3.979, 16.904], [3.935, 7.166, 15.982], [10.456, 1.917, 17.5], [2.423, 2.792, 16.464], [9.032, 7.87, 16.954], [0.65, 1.274, 15.058], [9.529, 9.928, 16.454], [10.189, 10.294, 14.845], [5.469, 10.402, 15.519], [0.34, 7.935, 17.442], [7.613, 8.297, 18.129], [3.381, 5.314, 15.628], [0.558, 5.041, 11.98], [4.178, 3.532, 18.751], [8.276, 0.109, 19.84], [6.971, 4.435, 14.721]]}, "structure_after_r2SCAN": {"cell_angstrom": [10.5, 10.5, 31.0], "elements": "O O Si Si Si O O O Si O O Si O O Si O Si O Si Si O O O O O Si O Si O O O O Si O Si Si O O Si O O O O Si O O O O O O Si O O Si O O O O O O Si O Si O Si Si O O O Si Si O O O O O O O Hf O O Hf O Hf O Hf Hf O Hf O Hf Hf O O Hf O O O Hf O O O O O O Hf O O Hf O O Hf O O Hf O Hf O Hf O Hf Hf Hf O Hf O Hf O O O Hf O O O O O O O O O Hf O O Hf O O Mo O O O O O Mo Mo O O O O O O Mo Mo O O Mo O O Mo Mo O O O O O O O", "tags": "11100011100110011011101000011110000000100010011110101111001111101011100022111121112122111221121122212221122111211111211112212211121212112211111211111111111111111111111111111111", "positions_angstrom": [[4.987, 10.355, 11.052], [9.902, 0.491, 10.725], [0.774, 6.473, 11.215], [5.177, 0.056, 6.92], [10.236, 8.836, 7.306], [8.065, 0.122, 8.619], [2.889, 3.632, 12.61], [2.962, 9.728, 12.741], [7.615, 2.939, 10.732], [1.141, 4.42, 7.7], [4.697, 5.555, 5.74], [1.286, 3.744, 12.771], [4.922, 3.36, 16.446], [2.021, 5.082, 5.335], [1.091, 3.98, 6.133], [1.579, 7.628, 11.981], [4.553, 9.615, 12.397], [6.965, 6.523, 6.883], [9.082, 10.0, 9.741], [5.608, 4.796, 9.717], [1.414, 6.296, 9.708], [5.476, 10.496, 8.483], [8.016, 6.852, 9.245], [4.266, 1.364, 6.521], [8.49, 2.088, 6.89], [3.159, 6.142, 5.865], [2.283, 10.496, 5.55], [5.282, 0.862, 9.849], [8.961, 8.275, 15.277], [1.234, 2.358, 9.968], [5.239, 6.313, 10.187], [9.384, 10.019, 6.51], [2.674, 8.983, 6.063], [4.204, 9.258, 6.641], [2.622, 1.268, 6.533], [8.585, 3.684, 6.547], [8.774, 4.814, 7.727], [2.877, 6.382, 7.452], [2.592, 2.376, 9.133], [6.706, 0.15, 6.314], [2.934, 7.616, 5.181], [1.292, 8.655, 6.895], [0.609, 9.23, 13.922], [8.154, 0.487, 7.041], [1.854, 2.555, 5.955], [8.24, 9.002, 10.692], [2.949, 4.032, 9.0], [9.319, 2.996, 19.869], [4.758, 3.884, 10.766], [9.471, 7.399, 7.113], [4.421, 4.034, 12.333], [7.084, 4.106, 5.956], [7.171, 6.872, 11.808], [10.418, 2.018, 10.808], [6.597, 1.77, 10.224], [4.834, 8.046, 12.197], [10.009, 3.853, 5.7], [5.543, 4.683, 8.103], [2.664, 7.655, 14.375], [9.735, 6.879, 11.179], [8.282, 7.381, 10.744], [4.926, 5.541, 12.71], [1.933, 8.568, 13.257], [2.164, 1.002, 8.093], [5.553, 6.709, 11.747], [2.068, 5.464, 8.516], [0.392, 2.472, 12.288], [3.958, 1.767, 9.707], [9.147, 2.836, 10.22], [8.352, 6.4, 7.746], [6.032, 5.204, 6.63], [10.206, 9.215, 8.887], [9.108, 3.198, 24.091], [1.602, 10.058, 23.472], [5.046, 1.237, 19.181], [4.09, 3.578, 21.051], [6.898, 4.886, 18.481], [1.717, 6.874, 19.858], [3.045, 8.458, 23.921], [9.732, 4.871, 22.051], [7.269, 4.479, 22.218], [0.433, 6.206, 18.23], [9.687, 8.542, 25.736], [5.51, 3.423, 22.499], [1.633, 1.463, 25.397], [2.814, 1.422, 23.734], [5.977, 3.019, 18.501], [4.718, 5.586, 22.794], [6.01, 6.725, 18.596], [3.862, 3.24, 23.887], [8.42, 1.279, 23.886], [9.338, 10.028, 21.408], [-0.14, 0.502, 19.69], [6.544, 4.614, 24.632], [5.683, 10.332, 22.839], [7.037, 6.611, 20.408], [9.499, 6.892, 23.85], [6.946, 7.605, 25.662], [5.67, 6.478, 24.71], [2.569, 7.816, 17.135], [9.613, 10.033, 23.596], [1.238, 3.414, 23.598], [1.714, 8.51, 25.551], [6.606, 1.795, 23.071], [2.74, 10.289, 19.861], [0.359, 6.784, 25.311], [1.456, 6.674, 23.612], [7.589, 9.38, 22.042], [5.567, 7.152, 21.778], [1.927, 5.018, 21.794], [1.626, 4.889, 25.62], [3.223, 1.674, 20.398], [6.593, 3.193, 20.344], [1.88, 1.642, 21.934], [7.996, 4.733, 20.408], [0.898, 3.873, 14.328], [8.453, 5.102, 23.852], [9.89, 5.729, 19.772], [0.461, 3.042, 21.648], [4.85, 8.584, 15.571], [0.458, 6.529, 21.642], [2.756, 5.034, 23.912], [0.245, 3.246, 25.292], [8.953, 6.392, 17.236], [8.116, 8.401, 24.257], [9.629, 1.281, 25.579], [3.231, 8.442, 19.993], [8.926, 3.008, 15.077], [7.606, 1.928, 17.96], [7.112, 10.195, 24.255], [2.945, 4.892, 20.029], [9.649, 5.072, 25.632], [-0.195, 8.338, 21.325], [5.13, 8.25, 23.474], [7.119, 6.842, 23.185], [2.219, 5.193, 18.039], [3.675, 6.625, 24.972], [4.041, 10.382, 24.159], [4.408, 1.261, 22.012], [3.146, 7.962, 21.915], [6.094, 10.052, 19.126], [1.688, 3.143, 19.968], [9.546, 1.545, 22.101], [0.421, 10.131, 25.185], [6.438, 1.632, 15.142], [0.025, 4.623, 16.744], [9.224, 1.541, 18.8], [5.299, 2.973, 13.195], [7.117, 4.36, 10.154], [5.453, 10.209, 13.597], [4.478, 6.418, 20.003], [8.624, 0.303, 14.007], [0.023, 3.146, 15.815], [6.967, 2.98, 14.072], [4.837, 6.228, 16.972], [4.836, 8.521, 18.595], [5.288, 9.206, 20.93], [7.767, 2.937, 12.371], [3.812, 0.651, 15.819], [6.175, 10.35, 17.006], [3.363, 4.12, 16.778], [3.651, 7.257, 15.952], [10.256, 2.118, 17.396], [2.155, 2.925, 16.419], [8.914, 8.135, 17.053], [0.415, 1.208, 15.104], [9.317, 10.231, 16.736], [9.897, 10.264, 14.977], [5.31, 10.51, 15.48], [0.035, 8.19, 17.855], [7.347, 8.307, 18.07], [3.08, 5.416, 15.479], [0.851, 5.056, 11.956], [4.03, 3.763, 18.608], [8.005, 0.125, 19.692], [6.854, 4.512, 14.725]]}, "run_times": ["melt and quench of 2 cells with the learned potential PET-MAD, 64 runs (176 atoms): 2,245 to 7,920 s each on 4 vCPUs (AMD EPYC, Intel Xeon).", "r²SCAN relaxation, 128 runs (176 atoms): 134 to 1,519 s each on 16 vCPUs (AMD EPYC, Intel Xeon).", "HSE06 single point, 4 runs (176 atoms): 613 to 1,022 s each on 16 vCPUs (AMD EPYC, Intel Xeon)."]}